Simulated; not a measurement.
{"formula": "SrPd7Sn2P2", "space_group": "C2/m", "property": "orbital make-up of the electronic states", "method": {"name": "r²SCAN, with Löwdin's projections of the states", "program": "our DFT code", "known_error": "In our tests on 61 crystals, our DFT code and VASP agreed within 0.05 eV on a centre and 1 point on a share nine times in ten, but another choice of orbitals often changes a share by 10 to 60% of itself, and typically moves a centre by 0.1 eV, or by 0.3 for an early metal's d and 0.7 for a metal's p."}, "notes": ["Our DFT code projects the states on free atoms' orbitals, made orthogonal by Löwdin's method, and our own script averages over energy, so counts and shares are approximate.", "A shell's centre is the mean energy of the middle 80% of its filled states, over all its element's atoms, and its marks are the means around their 10% and 90% points. Its count includes its share of the bonds, so a formally empty shell has one too.", "Energies are from the Fermi level, and states are counted down to −12 eV, or −17 for Sn 5s, Sn 5p and P 3p. A shell may have gaps between its marks, so its centre is a mean and needn't be a level. Weight in a distant band can pull a mark far out, and the centre too.", "Densities of states are of both spins, and are converged to about 5%, except beside narrow peaks and in dips. Those at the Fermi level are averaged over about 0.1 eV, so beside a steep edge they take in its tail.", "The rest of the states lies in shells that aren't named, such as most elements' outer s, or in no orbital, as between the atoms. Most metals' empty p shells aren't projected on, so their neighbours' counts and shares take in part of that weight.", "The empty d shell of Sr is projected on for the shares, and not for the counts.", "The d shell of Sr is wide enough to take in part of the neighbours' states, so its weight at the Fermi level can be too high.", "These states are calculated without spin–orbit coupling, which would split Sn 5p."], "caution": "The crystal's structure or ground state is in some doubt; see the notes after the results.", "structure": {"cell": {"a": 6.303, "b": 6.15, "c": 11.728, "beta": 92.61}, "sites": [["Sr", "2a", 0, 0, 0], ["Pd", "2b", 0, 0.5, 0], ["Pd", "4i", 0.3617, 0, 0.595], ["Pd", "8j", 0.1079, 0.2428, 0.7467], ["Sn", "4i", 0.1598, 0, 0.3951], ["P", "4i", 0.3689, 0, 0.8164]], "relaxed_in": "r²SCAN", "starting_structure": "a calculated one from the Alexandria database"}, "values": {"filled_shells": {"Pd 4d": {"electrons_per_atom": 9.3, "centre_eV": -3.35, "lower_mark_eV": -5.4, "upper_mark_eV": -1.8}, "Sn 5s": {"electrons_per_atom": 1.5, "centre_eV": -7.59, "lower_mark_eV": -9.3, "upper_mark_eV": -1.6}, "Sn 5p": {"electrons_per_atom": 2.5, "centre_eV": -3.56, "lower_mark_eV": -5.9, "upper_mark_eV": -0.7}, "P 3p": {"electrons_per_atom": 3.8, "centre_eV": -4.49, "lower_mark_eV": -6.8, "upper_mark_eV": -0.8}}, "states_at_the_fermi_level_per_eV_per_atom": 0.39, "mean_states_per_eV_per_atom_in_ranges_from_the_fermi_level": {"−1.5 to 0 eV": 0.44, "−0.3 to 0 eV": 0.35, "0 to 0.3 eV": 0.44, "0 to 1.5 eV": 0.34}, "shares_at_the_fermi_level_percent": {"Pd 4d": 39, "P 3p": 20, "Sn 5p": 15, "Sr 4d": 7, "Sn 5s": 5, "the rest": 14}, "states_at_the_fermi_level_per_eV_per_atom_of_its_element": {"Sr 4d": 0.32, "Pd 4d": 0.26, "Sn 5s": 0.11, "Sn 5p": 0.36, "P 3p": 0.48}}, "ground_state": {"method": "r²SCAN", "program": "our DFT code", "energy_above_hull_meV_per_atom": 111, "magnetic_order": "none"}, "notes_on_the_results": {"notes": ["Within 1.5 eV of the Fermi level the density of states, per eV and atom and averaged over about 0.1 eV, is highest (0.62) at −1.15 eV. Within 1.5 eV of the Fermi level it is lowest (0.26) at +1.30 eV.", "The remaining notes are on the crystal's structure and ground state.", "Started from a learned potential's guess instead, DFT relaxes the crystal into another form, with space group C2/m and 18.70 Å³ per atom, which is 5 meV per atom lower."]}, "run_times": {"this_property": ["Our DFT code, r²SCAN single point with density of states, 2 runs (12 atoms, 192 k-points, 1,350-point k-mesh for the density of states): 48 to 62 s each on 16 vCPUs (Intel Xeon).", "Of these, the runs added for the analysis of the shells (methods run: r²SCAN) used 13 vCPU-minutes.", "Of these, the runs added for the analysis of the Fermi level (methods run: r²SCAN) used 17 vCPU-minutes.", "A calculation may also rest on runs that weren't added for it."]}}